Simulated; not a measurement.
{"formula": "PdIn3Sn", "space_group": "C2/m", "property": "relaxed structure and formation energy", "method": {"name": "r²SCAN", "program": "dft", "known_error": "On alloys and other crystals with few anions or none in our tests, it missed measured formation enthalpies by 0.05 eV per atom and volumes by 1.5% on average. Its competing phases and elements may have used any of our builds. Put on one zero, their energies agreed within 0.13 meV per atom in nine of ten, but about one magnetic run in fifty ended in another state."}, "notes": ["A learned potential took the relaxation's first steps, and DFT finished it. No distortion of lower symmetry was looked for, except any that an order of spins or orbitals brings, so the crystal may be unstable against one.", "The values with spin–orbit coupling rest on a further run, with no atom moved. All the others leave it out.", "The hull is built from a list of measured and predicted phases of these elements, in the same method. Most of those were relaxed by a learned potential and then loosely by DFT, which in a few left the potential's cell as it was.", "In our tests the cohesive energies of 22 transition metals missed by 0.4 eV per atom on average, and a compound carries its elements' errors in proportion.", "The states at the Fermi level are averaged over about 0.1 eV.", "A label such as In1 counts that element's sites, in the structure's order.", "The formation energy is relative to fcc Pd (ferromagnetic in r²SCAN, unlike the real metal; the moments lower that metal by about 10 meV per Pd atom), tetragonal In and grey Sn.", "Our list of phases has no other structure of this formula, so none was compared.", "r²SCAN puts grey tin, the reference for Sn, about 0.1 eV per atom too far below white tin, the metal (against the real difference in Mehl et al., arXiv:2010.07168). So a metal's formation energy can be about 0.1 eV too high for each Sn atom, as our fit to measured intermetallics also finds, with a wide scatter. That changes its energy above the hull only where elemental Sn is a competing phase."], "structure": {"cell": {"a": 11.084, "b": 8.707, "c": 6.611, "beta": 130.28}, "sites": [["Pd", "4i", 0.2423, 0, 0.1182], ["In", "4i", 0.4506, 0, 0.6727], ["In", "8j", 0.2224, 0.3024, 0.1945], ["Sn", "4i", 0.0721, 0, 0.3046]], "relaxed_in": "r²SCAN", "before_relaxation": {"source": "a calculated one from the Alexandria database", "space_group": "C2/m", "cell": {"a": 10.904, "b": 8.584, "c": 6.679, "beta": 126.71}, "sites": [["Pd", "4i", 0.2447, 0, 0.1206], ["In", "4i", 0.4489, 0, 0.67], ["In", "8j", 0.2426, 0.3062, 0.2232], ["Sn", "4i", 0.0561, 0, 0.2853]]}}, "values": {"formation_energy_eV_per_atom": -0.192, "energy_above_hull_meV_per_atom": 113, "cohesive_energy_eV_per_atom": 3.1, "band_gap_eV": 0.0, "states_at_fermi_level_per_eV_per_atom": 0.4, "unenhanced_sommerfeld_coefficient_mJ_per_K2_per_mol_of_atoms": 0.94, "density_g_per_cm3": 7.77, "volume_Å3_per_atom": 24.34, "magnetic_order": "none", "formation_energy_with_spin_orbit_eV_per_atom": -0.191, "band_gap_with_spin_orbit_eV": 0.0, "states_at_fermi_level_with_spin_orbit_per_eV_per_atom": 0.4, "dimensions_of_bonding": 3, "is_polar": false, "nearest_neighbours_Å": {"Pd–Sn": 2.71, "Pd–In": 2.72}, "neighbours": {"Pd": "2 Sn at 2.71 and 2.84 Å and 6 In (3 at 2.72, 1 at 2.80 and 2 at 2.90 Å)", "In1": "2 Pd at 2.72 and 2.80 Å (112° apart), 5 In (2 at 3.10, 1 at 3.11 and 2 at 3.24 Å) and 1 Sn at 3.21 Å", "In2": "2 Pd at 2.72 and 2.90 Å, 2 Sn at 3.06 and 3.44 Å and 4 In at 3.10 to 3.44 Å", "Sn": "2 Pd at 2.71 and 2.84 Å, 5 In (2 at 3.06, 1 at 3.21 and 2 at 3.44 Å) and 1 Sn at 3.23 Å"}, "lowest_mixture_of_other_formulas": [{"formula": "Pd3In7", "space_group": "Im-3m", "share_of_atoms": 0.667, "formation_energy_eV_per_atom": -0.458, "structure_is_from": "the Materials Project"}, {"formula": "Sn", "share_of_atoms": 0.2}, {"formula": "In", "share_of_atoms": 0.133}], "energy_above_that_mixture_meV_per_atom": 113}, "notes_on_the_results": {"notes": ["No moments survive from a start with parallel spins."]}, "run_times": {"relaxation_and_ground_state": ["The learned potential PET-MAD, first guess at the structure, which DFT may not use (10 atoms): 15 s on 4 vCPUs (AMD EPYC).", "r²SCAN single point, 2 runs (10 atoms): 14 s (150 k-points, light settings) and 18 s (45 k-points, spin-polarised) on 4 vCPUs (Intel Xeon).", "r²SCAN single point, 2 runs (10 atoms): 8 s (150 k-points, spin-polarised, light settings) and 17 s (360 k-points) on 16 vCPUs (Intel Xeon).", "r²SCAN relaxation, 2 runs (10 atoms): 15 s (180 k-points, 7 steps) and 31 s (360 k-points, 5 steps) on 16 vCPUs (Intel Xeon).", "r²SCAN single point with band energies (10 atoms, 192 k-points, bands at 271 k-points): 30 s on 16 vCPUs (Intel Xeon).", "r²SCAN single point with density of states (10 atoms, 80 k-points, 640-point k-mesh for the density of states): 10 s on 16 vCPUs (Intel Xeon).", "r²SCAN+SOC single point with density of states (10 atoms, 80 k-points, 640-point k-mesh for the density of states): 51 s on 16 vCPUs (Intel Xeon).", "Together these used 46 vCPU-minutes."]}}